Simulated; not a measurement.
{"formula": "SbO2(OH)", "space_group": "Fdd2", "property": "Mössbauer parameters", "of": {"nucleus": "121Sb"}, "method": {"name": "r²SCAN", "program": "dft", "known_error": "In our tests its isomer shifts missed 16 measured ones by 0.5 mm/s on average, and its quadrupole couplings missed 83 measured ones of various elements, three of them Sb's, by 10% in the median."}, "notes": ["The parameters are for atoms at rest. Velocities are for the γ ray of 37.13 keV. The coupling is eQVzz, for the ground level's tabulated quadrupole moment Q of −543 mb (Stone, IAEA, INDC(NDS)-0833, 2021).", "The isomer shift is against InSb, from the density at the nucleus by a straight line that is fitted to the measured shifts of 16 sites. In our tests that line put InSb itself at +0.47 mm/s, and not at zero. How well it ranks similar crystals hasn't been tested.", "Spin–orbit coupling is left out, which can move the gradients at and beside Sb. In our tests it moved some heavy elements' by next to nothing, and Bi's in Bi₂Se₃ by over half.", "The remaining notes are on the crystal's structure and ground state.", "The gap in r²SCAN is typically 20 to 30% too narrow, by our tests."], "values": {"sites": {"Sb": {"isomer_shift_mm_per_s": 8.67, "quadrupole_coupling_mm_per_s": -9.55, "Vzz_1e21_V_per_m2": 21.8, "asymmetry": 0.17, "Vzz_axis": "towards a neighbouring O"}}}, "structure": {"cell": {"a": 9.899, "b": 10.651, "c": 10.633}, "sites": [["Sb", "16b", 0.1246, 0.1249, 0], ["O", "8a", 0, 0, 0.0589], ["O", "8a", 0, 0, 0.6858], ["O", "16b", 0.0048, 0.3133, 0.3781], ["O", "16b", 0.0361, 0.2549, 0.1206], ["H", "16b", 0.0326, 0.1996, 0.5741]], "relaxed_in": "r²SCAN", "starting_structure": "a calculated one from the Materials Project"}, "ground_state": {"method": "r²SCAN", "program": "dft", "energy_above_hull_meV_per_atom": 25, "magnetic_order": "none"}, "notes_on_the_results": {"notes": ["By Löwdin's projections, Sb's valence shell holds 0.96 s and 1.72 p electrons, of which the p orbital along the axis of Vzz holds 0.57 electrons, and the two across it 0.57 each on average. These counts move charge from anions to cations, so they compare only between sites with like neighbours, and to about 0.03 electron. In our tests an imbalance of under 0.2 electron followed the gradient poorly. In a few test crystals an s electron was worth about −19 mm/s of shift, and a p electron +1.", "The remaining notes are on the crystal's structure and ground state.", "An estimate puts this formula's other structure higher. It rests on a stored DFT result in the DFT code's r²SCAN+D4, shifted by a fit to the scale of the DFT code's r²SCAN. Only the shift depends on a structure that a learned potential relaxed."]}, "run_times": {"this_property": ["r²SCAN single point with electric field gradients (20 atoms, 5×5×5 k-mesh): 36 s on 4 vCPUs (Intel Xeon).", "r²SCAN single point (20 atoms, 5×5×5 k-mesh): 39 s on 4 vCPUs (Intel Xeon).", "Together these used 5.0 vCPU-minutes."]}}